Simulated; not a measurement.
{"formula": "V3Ni4Pt", "space_group": "I4/mmm", "property": "relaxed structure and formation energy", "method": {"name": "r²SCAN", "program": "dft", "known_error": "On magnetic metals in our tests, it missed measured formation enthalpies by 0.08 eV per atom and volumes by 2% on average. Its competing phases and elements may have used any of our builds. Put on one zero, their energies agreed within 0.13 meV per atom in nine of ten, but about one magnetic run in fifty ended in another state."}, "notes": ["A learned potential took the relaxation's first steps, and DFT finished it. No distortion of lower symmetry was looked for, except any that an order of spins or orbitals brings, so the crystal may be unstable against one.", "The values with spin–orbit coupling rest on a further run, with no atom moved and the spins started along c. All the others leave it out.", "The hull is built from a list of measured and predicted phases of these elements, in the same method. Most of those were relaxed by a learned potential and then loosely by DFT, which in a few left the potential's cell as it was.", "In our tests the cohesive energies of 22 transition metals missed by 0.4 eV per atom on average, and a compound carries its elements' errors in proportion.", "The states at the Fermi level are averaged over about 0.1 eV.", "A label such as V1 counts that element's sites, in the structure's order.", "The formation energy is relative to bcc V, ferromagnetic fcc Ni and fcc Pt.", "Our list of phases has no other structure of this formula, so none was compared.", "r²SCAN can give a metal moments that are too large, or that the real one lacks, and can choose the wrong order."], "structure": {"cell": {"a": 3.588, "c": 14.881}, "sites": [["V", "2a", 0, 0, 0], ["V", "4e", 0, 0, 0.2535], ["Ni", "8g", 0, 0.5, 0.1273], ["Pt", "2b", 0, 0, 0.5]], "relaxed_in": "r²SCAN", "before_relaxation": {"source": "a calculated one from the Alexandria database", "space_group": "I4/mmm", "cell": {"a": 3.62, "c": 15.012}, "sites": [["V", "2a", 0, 0, 0], ["V", "4e", 0, 0, 0.2537], ["Ni", "8g", 0, 0.5, 0.1266], ["Pt", "2b", 0, 0, 0.5]]}}, "values": {"formation_energy_eV_per_atom": -0.243, "energy_above_hull_meV_per_atom": 101, "cohesive_energy_eV_per_atom": 5.03, "band_gap_eV": 0.0, "states_at_fermi_level_per_eV_per_atom": 0.91, "unenhanced_sommerfeld_coefficient_mJ_per_K2_per_mol_of_atoms": 2.14, "density_g_per_cm3": 10.1, "volume_Å3_per_atom": 11.97, "magnetic_order": "antiferromagnetic", "kind_of_order_is_decided_in_this_method": true, "net_moment_μB_per_formula_unit": 0.0, "formation_energy_with_spin_orbit_eV_per_atom": -0.244, "band_gap_with_spin_orbit_eV": 0.0, "states_at_fermi_level_with_spin_orbit_per_eV_per_atom": 0.9, "dimensions_of_bonding": 3, "is_polar": false, "nearest_neighbours_Å": {"V–Ni": 2.52, "V–Pt": 2.54}, "neighbours": {"V1": "4 Pt at 2.54 Å and 8 Ni at 2.61 Å [cuboctahedron]", "V2": "8 Ni (4 at 2.52 and 4 at 2.60 Å) and 4 V at 2.54 Å [cuboctahedron]", "Ni": "6 V (2 at 2.52, 2 at 2.60 and 2 at 2.61 Å), 4 Ni at 2.54 Å and 2 Pt at 2.61 Å [cuboctahedron]", "Pt": "4 V at 2.54 Å and 8 Ni at 2.61 Å [cuboctahedron]"}, "shortest_distances_of_other_pairs_Å": {"Pt–Pt": 3.59}, "lowest_mixture_of_other_formulas": [{"formula": "VNi3", "space_group": "I4/mmm", "share_of_atoms": 0.667, "formation_energy_eV_per_atom": -0.223, "structure_is_from": "the Materials Project"}, {"formula": "VPt", "space_group": "Pmma", "share_of_atoms": 0.167, "formation_energy_eV_per_atom": -0.678, "structure_is_from": "the Materials Project"}, {"formula": "V3Pt", "space_group": "Pm-3n", "share_of_atoms": 0.167, "formation_energy_eV_per_atom": -0.492, "structure_is_from": "the Materials Project"}], "energy_above_that_mixture_meV_per_atom": 101}, "run_times": {"relaxation_and_ground_state": ["The learned potential PET-OMat, first guess at the structure, which DFT may not use (8 atoms): 10 s on 4 vCPUs (AMD EPYC).", "r²SCAN single point, 7 runs: from 10 s (8 atoms, 512 k-points, light settings) to 54 s (16 atoms, 256 k-points, spin-polarised, light settings) on 4 vCPUs (Intel Xeon), summing to 3.2 min.", "r²SCAN single point, 3 runs (spin-polarised): from 15 s (16 atoms, 256 k-points, light settings) to 36 s (32 atoms, 144 k-points, light settings) on 16 vCPUs (AMD EPYC), summing to 84 s.", "r²SCAN relaxation, 3 runs (spin-polarised): from 18 s (8 atoms, 400 k-points, 6 steps) to 50 s (16 atoms, 512 k-points, 4 steps) on 16 vCPUs (AMD EPYC), summing to 86 s.", "r²SCAN single point (16 atoms, 288 k-points, spin-polarised, light settings): 57 s on 16 vCPUs (AMD EPYC).", "r²SCAN single point with band energies (16 atoms, 512 k-points, bands at 238 k-points, spin-polarised): 53 s on 16 vCPUs (AMD EPYC).", "r²SCAN single point with density of states (16 atoms, 100 k-points, 800-point k-mesh for the density of states, spin-polarised): 41 s on 16 vCPUs (Intel Xeon).", "r²SCAN+SOC single point with density of states (16 atoms, 100 k-points, 800-point k-mesh for the density of states): 1.8 min on 16 vCPUs (AMD EPYC).", "Together these used 2.1 vCPU-hours."]}}